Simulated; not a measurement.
{"formula": "KLi2AsSe4", "space_group": "I-42m", "property": "doping limits", "method": {"name": "r²SCAN+rVV10 supercells of the charged native defects, at one k-point, corrected for their size, and set against HSE06's band edges", "program": "VASP 6.6.1, with our DFT code for the band edges and the permittivity, and pydefect 0.10.1 for the correction", "known_error": "Where two crystals' limits differed by 0.75 eV or more, the one with the lower value had reached the higher measured carrier density in 26 of 26 p-type pairs, mostly against three oxides, and 36 of 47 n-type ones, and in wide gaps the limits can be too hopeful by 0.7 eV or more."}, "notes": ["A limit is the Fermi level at which the first of these native defects costs nothing, and says nothing of whether a dopant dissolves or is shallow.", "The remaining notes are on the crystal's structure and ground state.", "The gap in r²SCAN+rVV10 is typically 20 to 30% too narrow, by our tests."], "structure": {"cell": {"a": 6.912, "c": 8.443}, "sites": [["K", "2a", 0, 0, 0], ["Li", "4d", 0, 0.5, 0.25], ["As", "2b", 0, 0, 0.5], ["Se", "8i", 0.1954, 0.1954, 0.343]], "relaxed_in": "r²SCAN+rVV10", "starting_structure": "a calculated one from the Alexandria database"}, "values": {"host_band_gap_eV": 1.79, "p_type_limit_above_valence_band_eV": 0.41, "n_type_limit_below_conduction_band_eV": 0.0, "growth_for_these_limits": "the best for each doping"}, "ground_state": {"method": "r²SCAN+rVV10", "program": "our DFT code", "energy_above_hull_meV_per_atom": 0, "magnetic_order": "none"}, "notes_on_the_results": {"notes": ["The limits are from vacancies of K, Li, As and Se; the vacancy of a whole AsSe₄ ion; interstitial K, Li, As and Se; the antisites Se on K, Se on Li, Se on As, K on Se, Li on Se, As on K, As on Li, Li on As and As on Se. Net charges are in brackets, with any spin. With its electrons paired, each is taken at its usual charges, or, if it has none, at growing charges of both signs, up to one that is too great for it, and beyond 4 only as far as its ions' full charges lead. Unpaired electrons are tried where one of those states has a level for them. A listed state needn't be the defect's stable one anywhere in the gap, and at a high charge may include carriers that the host traps beside it. No molecular ion was calculated as an interstitial. The supercell has 48 atoms, and its images lie 10.9 Å apart. There, at one mean-value k-point, away from Γ, VASP relaxed 76 defect structures with PBEsol, and then, with r²SCAN+rVV10, each defect's best at each charge that it held. A relaxation stops, often at its first step in the second functional, once it is predicted to gain under 4 meV more in the first or 8 meV in the second, and that gain is counted. One that runs out of steps may have up to 50 meV left. The size correction (after Kumagai and Oba) uses a static permittivity of 7.4 to 8.5 by axis.", "Aligned by the mean electrostatic potential, HSE06's valence-band top lies 0.33 eV below r²SCAN+rVV10's, and its conduction-band bottom 0.31 eV above r²SCAN+rVV10's, whose gap is 1.16 eV with the supercell's settings. The chemical potentials are bounded by the crystal's competing phases, calculated in our DFT code with r²SCAN+rVV10 at 0 K. Any lower form of its own formula is ignored.", "p-type limit: 0.41 eV, counted from the valence-band top into the gap. With the Fermi level there, interstitial Li (+) costs nothing. This is in the growth that favours p-type doping most, with chemical potentials, counted from the elements at 0 K, of −2.45 eV for K, −2.18 eV for Li, −0.42 eV for As and 0.00 eV for Se, in equilibrium with solid K₃AsSe₁₆ (structure by analogy), solid K₃AsSe₄ from the Materials Project and solid K₂LiAs₃Se₆ (structure by analogy). The limit depends on how stable solid K₃AsSe₁₆ and solid K₂LiAs₃Se₆ really are, for which only a predicted structure was used.", "In that growth, with the Fermi level at the valence-band top, the formation energies, in the order in which the donors would pin it, are −0.41 eV for interstitial Li (+), −0.17 eV for As on Li (2+), 0.24 eV for interstitial As (3+), 0.25 eV for As on K (2+), 0.14 eV for interstitial K (+), 0.41 eV for Se on Li (2+, spin 1/2), 0.21 eV for Se on Li (+), 0.83 eV for As on K (3+, spin 1/2), 0.60 eV for the Se vacancy (2+), 0.99 eV for Se on Li (3+), 0.67 eV for K on Se (2+, spin 1/2), 1.05 eV for K on Se (3+), 0.76 eV for interstitial As (2+, spin 1/2), 1.28 eV for the AsSe₄ vacancy (3+), 1.30 eV for Se on K (3+), 1.75 eV for As on K (4+), 0.47 eV for the Se vacancy (+, spin 1/2), 1.06 eV for Se on K (2+, spin 1/2), 1.07 eV for Li on Se (2+, spin 1/2), 2.22 eV for Se on K (4+, spin 1/2), 0.65 eV for As on Li (+, spin 1/2), 0.66 eV for Se on K (+), 0.77 eV for K on Se (+), 0.81 eV for Se on As (+), 0.89 eV for Li on Se (+) and 0.97 eV for As on K (+, spin 1/2). Where a defect costs more at a greater charge, by these energies it never takes that charge with the Fermi level in the gap. For interstitial As (5+), a lower form of Se on Li (3+), a lower form of K on Se (3+), Li on Se (3+) and a lower form of As on K (4+) there is only a rough estimate from PBEsol, by which each would pin the Fermi level later. Interstitial Li (+) has 4 Se at 2.64 to 2.77 Å and 1 Li at 3.02 Å, and one Li atom has moved 1.3 Å away from it.", "n-type limit: 0.00 eV, counted from the conduction-band bottom into the gap. With the Fermi level there, the Li vacancy (−) costs nothing. By HSE06's edges that is too near the edge to tell whether n-type doping is hindered. This is in the growth that favours n-type doping most, with chemical potentials, counted from the elements at 0 K, of −2.36 eV for K, −2.08 eV for Li, −0.33 eV for As and −0.09 eV for Se, in equilibrium with solid Li₂Se from the Materials Project, solid K₃AsSe₄ from the Materials Project and solid K₂LiAs₃Se₆ (structure by analogy). The limit depends on how stable solid K₂LiAs₃Se₆ really is, for which only a predicted structure was used.", "In that growth, with the Fermi level at the conduction-band bottom, the formation energies, in the order in which the acceptors would pin it, are 0.00 eV for the Li vacancy (−), 0.38 eV for the K vacancy (−), 1.87 eV for Se on K (3−), 1.72 eV for Se on K (2−, spin 1/2), 0.98 eV for Se on Li (−), 2.32 eV for interstitial Se (2−), 3.68 eV for Li on As (3−, spin 1/2), 4.93 eV for Li on As (4−), 1.29 eV for Se on K (−) and 1.77 eV for As on Se (−). Where a defect costs more at a greater charge, by these energies it never takes that charge with the Fermi level in the gap. For the As vacancy (3−) there is only a rough estimate from PBEsol, by which it would pin the Fermi level later. Around the Li vacancy (−), its 4 nearest Se (at first 2.62 Å away) move by under 0.05 Å on average.", "Interstitial K (2+), As on Li (4+) and As on Li (3+) are left out, since each doesn't hold that charge here, and takes electrons from the valence band or from distant atoms. The Se vacancy (2−), the Se vacancy (−), the As vacancy (5−), the As vacancy (4−), interstitial Se (−), Se on Li (3−), Se on Li (2−), K on Se (−) and Li on Se (−) are left out, since each doesn't hold that charge here, and gives electrons to the conduction band or to distant atoms. Whether a defect holds a charge was tested only in PBEsol or r²SCAN, so a state that is left out might be held with the Fermi level between r²SCAN's band edge and HSE06's. The n-type limit lies beyond r²SCAN's own band edge, so such a state could pin the Fermi level sooner."]}, "run_times": {"this_property": ["Our DFT code, r²SCAN single point, 2 runs (8 atoms): 10 s (75 k-points) and 16 s (192 k-points) on 4 vCPUs (Intel Xeon).", "Our DFT code, r²SCAN single point with band energies, 3 runs (8 atoms): from 10 s (75 k-points, bands at 10 k-points) to 20 s (75 k-points, bands at 59 k-points) on 4 vCPUs (Intel Xeon), summing to 47 s.", "Our DFT code, HSE06 single point with band energies (8 atoms, 5×5×5 k-mesh, bands at 1 k-point): 72 s on 16 vCPUs (Intel Xeon).", "Our DFT code, r²SCAN DFPT Γ-point phonons, permittivity and Born charges with their ground state (8 atoms, 5×5×5 k-mesh, further k-points of its own for the field's response): 17 s on 16 vCPUs (AMD EPYC).", "pydefect, finite-size charge corrections, 113 runs: 2 to 4 s each on 4 vCPUs, summing to 3.9 min.", "Its runs, timed or not, include those on the perfect crystal, and any on an element, but not those behind its hull of competing phases."]}}